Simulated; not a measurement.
{"formula": "Cu3VS4", "space_group": "P-43m", "property": "point defect", "of": {"defect": "Mo on V's site"}, "method": {"name": "r²SCAN supercell at one k-point, searched from several starting structures in PBEsol, corrected for its size, and set against HSE06's band edges", "program": "VASP 6.6.1, with our DFT code for the band edges and the permittivity, and pydefect 0.10.1 for the correction", "known_error": "Twenty donors' levels were 0.15 eV from measured ones on average, but the seven deeper than 0.1 eV were 0.4 off and the worst 1.4; formation energies were 0.5 eV off for Schottky and Frenkel pairs, nearly all in halides, and a like calculation of neutral oxygen vacancies was 0.8 eV off."}, "notes": ["The remaining notes are on the crystal's structure and ground state.", "r²SCAN puts Cu's and Ag's filled d levels too high, so such a compound's gap is typically 0.6 to 1.1 eV too narrow, and can close."], "caution": "Some of these results are doubtful; see the notes after them.", "values": {"host_band_gap_eV": 2.04, "stable_charges": [1, 0], "further_charges_may_be_stable": true, "transition_levels": [{"charges": "+1/0", "above_valence_band_eV": null, "below_conduction_band_eV": null}], "formation_energy_with_fermi_level_at_valence_band_top_eV": {"+1": -0.65, "0": null, "-2": 5.34}, "formation_energy_with_fermi_level_in_mid_gap_eV": 0.37, "growth_for_these_energies": {"favours_the_defect": "most", "chemical_potentials_from_elements_at_0_K_eV": {"Mo": -2.09, "V": -3.56}, "in_equilibrium_with": ["solid Cu₃S₂ (structure by analogy)", "solid MoS₂ from the Materials Project"]}, "unpaired_electrons": {"+1": 0, "0": 1}}, "structure": {"cell": {"a": 5.375}, "sites": [["Cu", "3c", 0, 0.5, 0.5], ["V", "1b", 0.5, 0.5, 0.5], ["S", "4e", 0.2632, 0.2632, 0.2632]], "relaxed_in": "r²SCAN", "starting_structure": "a measured one from the Crystallography Open Database"}, "ground_state": {"method": "r²SCAN", "program": "our DFT code", "energy_above_hull_meV_per_atom": 0, "magnetic_order": "none"}, "notes_on_the_results": {"notes": ["Charges from +1 to −3 were calculated, in a supercell of 64 atoms whose images lie 10.8 Å apart. There, at one mean-value k-point, away from Γ, VASP relaxed 17 defect structures with PBEsol, and then, with r²SCAN, the best at each charge that the defect held. A relaxation stops, often at its first step in the second functional, once it is predicted to gain under 4 meV more in the first or 8 meV in the second, and that gain is counted. One that runs out of steps may have up to 50 meV left. The size correction (after Kumagai and Oba) uses a static permittivity of 7.2.", "Aligned by the mean electrostatic potential, HSE06's valence-band top lies 0.58 eV below r²SCAN's, and its conduction-band bottom 0.26 eV above r²SCAN's, whose gap is 1.20 eV with the supercell's settings. Unless it is said below, a deep level stays put while those edges move, so its depth changes by that edge's shift.", "It isn't known whether the defect can turn negative.", "At a charge of +1, it has 4 S at 2.25 Å and 6 Cu at 2.70 Å, where V had 4 S at 2.20 Å and 6 Cu at 2.69 Å. At a charge of 0 the defect has the localised electron. 51% of its orbital is on one Mo, with 13% in all on two Cu nearby. The Mo's 4 bonds to S, of 2.25 Å, lengthen by 0.02 Å.", "The following capture's numbers are only for information, and aren't settled, since the energy of one of its two charges isn't. At a charge of 0 the defect can capture a hole from the valence-band top, which frees 1.20 eV. The atoms then move, by 0.5 amu^½ Å in mass-weighted distance, and give 0.04 eV to phonons, so the emission peaks at 1.16 eV. They relax too little within the cell for the phonons' energy to be told from noise, but by a classical estimate the band is 0.11 eV wide at half its height at 300 K. As it came, that energy is 45 meV, for a Huang–Rhys factor of 0.9, which is only for information. The two states' parabolas cross 8.2 eV up, which is the classical barrier to capture without light. Any error in HSE06's gap passes into these energies.", "Where Mo has a partly filled d or f shell, its levels are less sure, since r²SCAN misplaces such a shell. At a charge of −1 the extra electrons spread widely from each of the search's usual starting structures that settled in PBEsol, whose conduction band lies too low. So four distorted starting structures were relaxed again at a k-point where that band lies 0.19 eV higher. None gave a settled structure with those electrons localised in the gap. A DX centre isn't ruled out.", "At a charge of 0 the electron is loosely trapped. In our tests such ones came out up to 1.1 eV deeper than in HSE06, so that charge's energy and levels aren't settled.", "These numbers aren't settled, and are only for information. With the Fermi level at the valence-band top, the formation energy came out at 0.55 eV at a charge of 0 and 2.82 eV at −1. A localised carrier's energy is from an orbital of the distorted cell without it, and moves with its band edge from r²SCAN to HSE06. Counted from the valence-band top, the runs put the level (+1/0) at 1.20 eV.", "With the Fermi level at the valence-band top, the formation energy is 8.64 eV at a charge of −3. By these runs that charge is never stable, and in a larger cell the defect may not keep it.", "With the Fermi level less than 0.65 eV above the valence-band top its energy is below zero, so it would form until it had pushed the Fermi level back.", "At a charge of −2, where it isn't stable, the last carriers may be the band's own, which only so small a cell holds near the defect. Only the nearest neighbours are listed, so longer bonds may be left out."]}, "run_times": {"this_property": ["Our DFT code, r²SCAN single point (8 atoms, 54 k-points): 7 s on 4 vCPUs (AMD EPYC).", "Our DFT code, HSE06 single point with band energies (8 atoms, 5×5×5 k-mesh, bands at 4 k-points): 64 s on 16 vCPUs (AMD EPYC).", "Our DFT code, r²SCAN single point with band energies (8 atoms, 128 k-points, bands at 4 k-points): 7 s on 4 vCPUs (AMD EPYC).", "Our DFT code, r²SCAN DFPT Γ-point phonons, permittivity and Born charges with their ground state (8 atoms, 5×5×5 k-mesh, further k-points of its own for the field's response): 19 s on 16 vCPUs (AMD EPYC).", "pydefect, finite-size charge corrections, 24 runs: 2 to 4 s each on 4 vCPUs, summing to 62 s.", "Its runs, timed or not, include those on the perfect crystal, and any on an element, but not those behind its hull of competing phases."]}}